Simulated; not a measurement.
{"property": "core-level binding energies and their shifts (XPS)", "surface": "hydroxylated monoclinic HfO₂(-111), with 2.3 terminal OH and 2.3 bridging OH per nm²", "species": "What this step leaves on the surface.", "step": "Co-reactant's ligand exchange, on hydroxylated monoclinic HfO₂(-111), with 2.3 terminal OH and 2.3 bridging OH per nm²: first AlMe₂(OiPr) monomer binds at O–H and loses Me as CH₄; and in this step H₂O replaces the grafted group's Me with OH, releasing CH₄", "equation": "O–AlMe(OiPr)* + H₂O → O–Al(OH)(OiPr)* + CH₄", "notation": "A star marks what is bound to the surface. The atoms before a grafted atom count the surface's hydrogens that its ligands have taken, and it may be bonded to more. Me is methyl and OiPr is isopropoxo.", "molecules": ["AlMe₂(OiPr), isopropoxodimethylaluminium (DMAI)", "H₂O, water", "CH₄, methane"], "structure_from": "r²SCAN+rVV10 in our DFT code relaxed it, after a search with a learned potential. In that functional the step's energy is -1.45 eV, where a negative one is downhill. That doesn't show that the step occurs, and the product may have lower forms.", "series": ["Core levels after a step on several surfaces: first AlMe₂(OiPr) monomer binds at X–H and loses Me as CH₄; and in this step H₂O replaces the grafted group's Me with OH, releasing CH₄, changing the surface", "Core levels after a step on hydroxylated monoclinic HfO₂(-111), with 2.3 terminal OH and 2.3 bridging OH per nm²: first a precursor of Al binds at O–H and loses Me as CH₄; and in this step H₂O replaces the grafted group's Me with OH, releasing CH₄, changing the rest of the precursor"], "slab": "The slab was cut from the bulk crystal, with 3 trilayers, of which the lowest is held. Water was split on it, at places that were sought with the learned potential PET-MAD and ranked in r²SCAN+rVV10. Its back has the same ending, which is held too. Here its cell has 80 O, 36 Hf, 19 H, Al and 3 C in all, on 1.31 nm², which makes 0.76 of the added species per nm². A terminal OH can lean over to bridge two Hf at almost no change of energy, so an adsorbate can move it. On the like face of ZrO₂ every OH is bridging.", "definition": "A binding energy is the energy that takes one electron out of that atom's core shell, with the other electrons relaxed and the nuclei held, as in the main line of an X-ray photoelectron spectrum (XPS). It counts from the clean face's vacuum level, with the substrate's own lines held where they are on the clean face, as spectra are aligned in practice. A measured spectrum counts from the sample's Fermi level, and so lies several eV lower, so it's the distances between the lines here, the substrate's included, that compare with one. A shift is this line less the other, so that a positive one is a higher binding energy. Its initial-state part is the change in the depth of the shell's Kohn–Sham level without a hole, and its final-state part is the rest, which is negative where the hole is better screened. Satellites, multiplets and vibrations are left out.", "method": "Plane-wave PAW DFT in VASP 6.6.1, in r²SCAN, HSE06 and PBEsol, all on that one structure, with a cutoff of 450 eV, real-space projectors, Gaussian smearing of 0.05 eV, the Γ point, and the Coulomb kernel cut off across the vacuum. The PAW files are O, Hf_sv_GW, H, Al_GW and C. Each energy is the difference of two self-consistent total energies, with and without the hole (ΔSCF). The hole is spherical and has no spin, and the rest of the core is frozen. The runs have no spin. The electron leaves the slab. Our own classical correction turns the thin slab, with a hole in every cell, into a thick solid with one hole. It treats the hole as a charge in a layered dielectric (after Komsa and Pasquarello, Phys. Rev. Lett. 110, 095505, 2013), whose permittivity is the slab's own answer to a field in r²SCAN. With a hole the bands' fillings are held, with few or no empty bands, so VASP's warnings of too few bands and of their order are expected. The energy is minimised until a step gains under 3 meV, or for at most 16 steps (twice, if those still gain over 30), in PBEsol from the ground state's orbitals, and then in each other functional from the last one's. That aims at the state which grows out of the ground state, though where the hole pulls an empty level down, electrons can drift into it. Charges are Bader's, from critic2, and count the hole's own. They're only a rough guide to a shift, since a hole makes its atom's basin swell, and the border between two atoms of one element moves easily. So a species' gain of Bader electrons overstates what the hole draws from the slab, most of all where its atom is bonded to the surface. A bond here is a distance within about 0.4 Å of the sum of two covalent radii. For H that is 0.3 Å, so a line's fragment may be named without an H that bridges to the surface.", "scale": "The calculation gives only differences, so each functional is made to match one measured line of each element, which no shift depends on: Al 2p3/2 at 72.7 eV from the Fermi level in aluminium (as given by Preobrajenski et al., 2021), with HSE06 made to match r²SCAN on AlCl3 gas instead; O 1s at 539.9 eV in H2O gas (as given by Ozaki et al., 2016); C 1s at 290.84 eV in CH4 gas (as given by Wang and Chong, 2025); Hf 4f7/2 at 14.2 eV from the Fermi level in hafnium (as given by the X-Ray Data Booklet), with HSE06 made to match r²SCAN on HfCl4 gas instead. ", "known_errors": "Our lab check was on OH, water and small molecules on oxides, half of them on TiO₂. r²SCAN missed 14 measured shifts between two lines of one element in one sample by 0.30 eV on average, or 11% of their mean size (HSE06 by 0.31 eV and PBEsol by 0.29 eV), and by 1.1 at most, and had the right sign in 14 of the 14 of 0.2 eV or more. It missed 4 distances between lines of unlike elements by 0.34 eV on average, or 0.16% (HSE06 by 0.26 eV and PBEsol by 0.53 eV), and by 0.5 at most. That met our own marks. It had no case like this one, with such a species on this sort of substrate, so these values' errors may be larger. A transition metal's own line in a compound is less sure: r²SCAN missed 6 measured shifts of Ti, Cr, Fe and Co between gases by 0.45 eV on average, or 18% (HSE06 by 0.30 eV). The scale of Al and Hf is set in a metallic crystal, and carries over to other materials less well. On such scales r²SCAN's binding energies of gases were off from measurements by -0.1 to +0.1 eV for Sn, -1.2 to -0.3 eV for Ti, -1.1 to -0.3 eV for Cr, +0.3 to +0.4 eV for Fe and +0.2 to +0.9 eV for Co (at most 0.3%), and no other element was tested. A distance between such a line and another element's has that error too, and shifts between like compounds should be surer. On the molecules by which we chose the PAW files, r²SCAN's shifts differed on average from those of all-electron PySCF, whose whole core relaxes, by 0.15 eV for Al (6%; 6 molecules; 0.09 eV in the final-state part alone), 0.03 eV for O (2%; 8 molecules; 0.05 eV in the final-state part alone), 0.05 eV for C (1%; 10 molecules; 0.03 eV in the final-state part alone) and 0.04 eV for Hf (2%; 3 molecules; 0.25 eV in the final-state part alone). In tests on a few insulators and semiconductors, a line moved by 0.03 eV on average and 0.16 at most with the holes twice as far apart, at the same coverage (21 holes, in PBEsol); by 0.03 eV on average and 0.10 at most with a thicker slab (9 holes, in PBEsol); by 0.01 eV on average and 0.08 at most with a finer k-mesh (15 holes, in PBEsol); by 0.03 eV on average and 0.13 at most with a cutoff of 600 eV and exact projectors (9 holes, in r²SCAN). Between our thin slabs of one compound, the distance of the substrate's own lines from each other varies by up to about 0.4 eV (0.7 in SrTiO₃). No shift of a surface species from a free molecule was checked against measurements, and such a one also has the error of the face's vacuum level. The lines are for this coverage, and include the field of the species in the other cells. In three PBEsol tests outside metals, a quarter of the coverage moved a line by 0.14 to 0.37 eV, or 14 to 27% of the species' change to the vacuum level. A line also depends on its structure: bonds 0.02 Å shorter moved one molecule's Hf 4f by 0.22 eV.", "substrate": {"about": "Its own lines are of a hole on one atom near the clean slab's middle, which is only 5 Å under its outermost atoms, moved by their initial-state shifts to the mean of that element's atoms there.", "binding_energy_eV": {"Hf 4f7/2": {"r²SCAN": 21.33, "HSE06": 21.31, "PBEsol": 20.97}, "O 1s": {"r²SCAN": 535.2, "HSE06": 535.2, "PBEsol": 535.35}}, "standard_deviation_of_those_atoms'_levels_in_r²SCAN_eV": {"Hf": 0.05, "O": 0.21}, "electronic_permittivity_in_the_slab's_middle_in_r²SCAN": 4.5, "change_of_the_vacuum_level_from_the_clean_face's_in_r²SCAN_eV": -0.3}, "lines": [{"line": "Al 2p3/2", "atom": "Al1", "which_is": "Al in C3H8AlO2, bonded to 2 O, and to 2 O of the surface", "atoms_like_it_with_itself": 1, "bond_lengths_ang": {"O": [1.7, 1.79], "surface O": [1.73, 1.81]}, "height_over_the_clean_face's_outermost_heavy_atom_ang": 0.7, "binding_energy_eV": {"r²SCAN": 78.97, "HSE06": 78.95, "PBEsol": 78.8}, "shifts": [{"from": "free AlMe2(OiPr)'s Al bonded to O and 2 C", "eV": {"r²SCAN": -0.47, "HSE06": -0.48, "PBEsol": -0.58}, "initial-state_part_in_r²SCAN_eV": 0.45, "final-state_part_in_r²SCAN_eV": -0.92}], "in_r²SCAN": {"bader_charge_without_and_with_the_hole_e": [2.47, 2.96], "species'_gain_of_bader_electrons_with_the_hole": 0.29, "correction_for_the_hole's_images_already_included_eV": 2.64}}, {"line": "O 1s", "atom": "O2", "which_is": "O in C3H8AlO2, bonded to C and Al, and to Hf of the surface", "atoms_like_it_with_itself": 1, "bond_lengths_ang": {"C": [1.44], "Al": [1.79], "surface Hf": [2.26]}, "height_over_the_clean_face's_outermost_heavy_atom_ang": 0.7, "binding_energy_eV": {"r²SCAN": 536.76, "HSE06": 536.76, "PBEsol": 536.85}, "shifts": [{"from": "the substrate's own line", "eV": {"r²SCAN": 1.56, "HSE06": 1.56, "PBEsol": 1.5}, "initial-state_part_in_r²SCAN_eV": 0.54, "final-state_part_in_r²SCAN_eV": 1.02}, {"from": "free AlMe2(OiPr)'s O bonded to C and Al", "eV": {"r²SCAN": -0.04, "HSE06": 0.01, "PBEsol": -0.07}, "initial-state_part_in_r²SCAN_eV": 1.18, "final-state_part_in_r²SCAN_eV": -1.22}], "in_r²SCAN": {"bader_charge_without_and_with_the_hole_e": [-1.36, -0.79], "species'_gain_of_bader_electrons_with_the_hole": 0.18, "correction_for_the_hole's_images_already_included_eV": 2.67}}, {"line": "C 1s", "atom": "C3", "which_is": "C in C3H8AlO2, bonded to H, O and 2 C", "atoms_like_it_with_itself": 1, "bond_lengths_ang": {"H": [1.1], "O": [1.44], "C": [1.51, 1.52]}, "height_over_the_clean_face's_outermost_heavy_atom_ang": 1.7, "binding_energy_eV": {"r²SCAN": 291.59, "HSE06": 291.66, "PBEsol": 291.58}, "shifts": [{"from": "free AlMe2(OiPr)'s C bonded to H, O and 2 C", "eV": {"r²SCAN": -0.31, "HSE06": -0.28, "PBEsol": -0.36}, "initial-state_part_in_r²SCAN_eV": 0.74, "final-state_part_in_r²SCAN_eV": -1.05}], "in_r²SCAN": {"bader_charge_without_and_with_the_hole_e": [0.53, -0.56], "species'_gain_of_bader_electrons_with_the_hole": 0.14, "correction_for_the_hole's_images_already_included_eV": 2.8}}, {"line": "O 1s", "atom": "O4", "which_is": "O in C3H8AlO2, bonded to H and Al", "atoms_like_it_with_itself": 1, "bond_lengths_ang": {"H": [0.95], "Al": [1.7]}, "height_over_the_clean_face's_outermost_heavy_atom_ang": 2.2, "binding_energy_eV": {"r²SCAN": 536.96, "HSE06": 536.93, "PBEsol": 536.96}, "shifts": [{"from": "the substrate's own line", "eV": {"r²SCAN": 1.76, "HSE06": 1.74, "PBEsol": 1.62}, "initial-state_part_in_r²SCAN_eV": -0.4, "final-state_part_in_r²SCAN_eV": 2.16}, {"from": "free H2O's O bonded to 2 H", "eV": {"r²SCAN": -2.94, "HSE06": -2.97, "PBEsol": -2.94}, "initial-state_part_in_r²SCAN_eV": -0.77, "final-state_part_in_r²SCAN_eV": -2.17}], "in_r²SCAN": {"bader_charge_without_and_with_the_hole_e": [-1.47, -0.81], "species'_gain_of_bader_electrons_with_the_hole": 0.12, "correction_for_the_hole's_images_already_included_eV": 2.87}}, {"line": "C 1s", "atom": "C5", "which_is": "C in C3H8AlO2, bonded to 3 H and C", "atoms_like_it_with_itself": 2, "bond_lengths_ang": {"H": [1.09, 1.09, 1.09], "C": [1.51]}, "height_over_the_clean_face's_outermost_heavy_atom_ang": 1.8, "binding_energy_eV": {"r²SCAN": 289.78, "HSE06": 289.8, "PBEsol": 289.74}, "shifts": [{"from": "free AlMe2(OiPr)'s C bonded to 3 H and C", "eV": {"r²SCAN": -0.52, "HSE06": -0.5, "PBEsol": -0.58}, "initial-state_part_in_r²SCAN_eV": 0.52, "final-state_part_in_r²SCAN_eV": -1.04}], "in_r²SCAN": {"bader_charge_without_and_with_the_hole_e": [0.0, -1.11], "species'_gain_of_bader_electrons_with_the_hole": 0.1, "range_of_the_like_atoms'_initial-state_shifts_from_this_one_eV": [0.0, 0.23], "correction_for_the_hole's_images_already_included_eV": 2.82}}, {"line": "O 1s", "atom": "O6", "which_is": "surface O bonded to H and Hf, and to Al of the species", "atoms_like_it_with_itself": 1, "bond_lengths_ang": {"H": [0.96], "Hf": [2.2], "species Al": [1.81]}, "height_over_the_clean_face's_outermost_heavy_atom_ang": 0.1, "binding_energy_eV": {"r²SCAN": 537.62, "HSE06": 537.61, "PBEsol": 537.58}, "shifts": [{"from": "the substrate's own line", "eV": {"r²SCAN": 2.42, "HSE06": 2.41, "PBEsol": 2.24}, "initial-state_part_in_r²SCAN_eV": 0.94, "final-state_part_in_r²SCAN_eV": 1.48}], "in_r²SCAN": {"bader_charge_without_and_with_the_hole_e": [-1.41, -0.9], "correction_for_the_hole's_images_already_included_eV": 2.54}}, {"line": "Hf 4f7/2", "atom": "Hf7", "which_is": "surface Hf bonded to 6 O, and to O of the species", "atoms_like_it_with_itself": 1, "bond_lengths_ang": {"O": [2.08, 2.09, 2.16, 2.17, 2.18, 2.23], "species O": [2.26]}, "height_over_the_clean_face's_outermost_heavy_atom_ang": -1.5, "binding_energy_eV": {"r²SCAN": 21.56, "HSE06": 21.57, "PBEsol": 21.19}, "shifts": [{"from": "the substrate's own line", "eV": {"r²SCAN": 0.23, "HSE06": 0.26, "PBEsol": 0.22}, "initial-state_part_in_r²SCAN_eV": 0.15, "final-state_part_in_r²SCAN_eV": 0.08}], "in_r²SCAN": {"bader_charge_without_and_with_the_hole_e": [2.68, 2.81], "correction_for_the_hole's_images_already_included_eV": 2.37}}, {"line": "O 1s", "atom": "O8", "which_is": "surface O bonded to 2 Hf, and to Al of the species", "atoms_like_it_with_itself": 1, "bond_lengths_ang": {"Hf": [2.02, 2.18], "species Al": [1.73]}, "height_over_the_clean_face's_outermost_heavy_atom_ang": -0.7, "binding_energy_eV": {"r²SCAN": 535.26, "HSE06": 535.25, "PBEsol": 535.38}, "shifts": [{"from": "the substrate's own line", "eV": {"r²SCAN": 0.06, "HSE06": 0.06, "PBEsol": 0.04}, "initial-state_part_in_r²SCAN_eV": -0.51, "final-state_part_in_r²SCAN_eV": 0.57}], "in_r²SCAN": {"bader_charge_without_and_with_the_hole_e": [-1.43, -0.83], "correction_for_the_hole's_images_already_included_eV": 2.44}}], "agreement_of_the_functionals": {"shifts_whose_sign_they_agree_on": 8, "shifts_whose_sign_they_disagree_on": 0, "other_shifts_within_0.1_eV_of_zero_in_one_or_more": 2, "their_mean_span": "0.08 eV, or 8% of the shifts' mean size"}, "clean_face's_top_atoms'_binding_energies_in_r²SCAN_eV": ["O bonded to H and Hf, 0.0 Å deep: 535.96", "Hf bonded to 7 O, 1.9 Å deep: 21.28", "Hf bonded to 7 O, 2.2 Å deep: 21.59", "O bonded to H and 2 Hf, 0.6 Å deep: 536.22", "O bonded to 3 Hf, 1.3 Å deep: 534.75", "O bonded to 3 Hf, 1.2 Å deep: 535.15", "Hf bonded to 6 O, 1.9 Å deep: 21.52", "O bonded to 4 Hf, 2.8 Å deep: 535.51", "O bonded to 3 Hf, 2.0 Å deep: 534.75", "O bonded to 3 Hf, 1.7 Å deep: 535.11", "O bonded to 3 Hf, 3.2 Å deep: 535.19"], "structure": {"about": "In Å, with z along the outward normal. The atoms with lines are numbered, and the rest of the species and the slab's nearest atoms follow.", "cell_ang": [[11.87, 0.0, 0.0], [-4.945, 11.033, 0.0], [0.0, 0.0, 24.0]], "atoms": ["Al1 0.00 0.00 0.00", "O2 -1.76 0.33 -0.03", "C3 -2.45 1.02 1.04", "O4 0.72 -0.42 1.48", "C5 -3.90 0.61 1.07", "O6 0.98 1.41 -0.56", "Hf7 -2.04 -0.16 -2.22", "O8 -0.22 -1.02 -1.38", "C -2.26 2.52 0.94", "H -4.00 -0.48 1.15", "H -4.42 0.94 0.17", "H -4.40 1.06 1.92", "H -1.97 0.68 1.96", "H -1.21 2.78 0.75", "H -2.89 2.93 0.15", "H -2.55 3.00 1.88", "H 0.58 -1.24 1.95", "H 1.84 1.46 -0.12", "Hf 0.69 -1.96 -2.92", "O -1.05 -1.07 -3.81", "O -0.75 1.44 -2.58", "O -2.98 -2.10 -2.00", "O -3.82 -0.12 -3.46", "Hf 1.22 1.98 -2.68", "O -3.14 1.76 -1.92", "H -3.88 5.03 -0.16", "H -4.53 -2.37 -0.17", "O 3.24 1.62 -1.96", "O -0.53 -3.57 -2.45", "O -5.95 2.75 -1.32", "H -5.44 3.50 -0.93", "O -4.67 5.06 -0.69", "O 1.68 0.03 -3.34", "O -5.34 -2.31 -0.69", "O 2.52 -1.98 -1.86", "Hf -1.88 3.27 -2.61", "O 0.16 3.81 -2.39", "O -6.13 0.13 -2.40", "Hf -4.91 1.72 -2.93", "O -2.31 5.28 -2.01", "Hf -5.04 -1.71 -2.62"]}, "run_times": ["the ground state of a slab in VASP, in PBEsol and then r²SCAN and then HSE06, with its answer to a field (139 atoms): 3,193 s on 16 vCPUs (Intel Xeon).", "a core hole of a slab in VASP, in PBEsol and then r²SCAN and then HSE06, 8 runs (139 atoms): 2,084 to 3,481 s each on 16 vCPUs (AMD EPYC, Intel Xeon)."]}